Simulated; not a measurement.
{"formula": "Ni4PtSe8", "space_group": "C2/m", "property": "magnetocrystalline anisotropy and orbital moments", "method": {"name": "r²SCAN with spin–orbit coupling, in the projected form, by second variation, summed by tetrahedra", "program": "dft", "known_error": "On 20 ferromagnetic metals in our tests, given their measured structures and orders, it had the measured easy direction for 16 and the anisotropy constant within a factor of two for 10, but another order can reverse its sign. r²SCAN has no unique form for spins that can tilt. On 60 random magnets with small cells, in the DFT code but with smearing, older PAW data and coarser k-meshes, the spin–orbit part in its multicollinear form, which we trust less, differed from the projected form's by a median of 21%, and had the other sign for 6. In the projected form, second variation came within 10% of self-consistent runs for 56 of the 58 of those that had both."}, "notes": ["With so heavy an element, second variation can be a third off a self-consistent result.", "The anisotropy is for 0 K, and includes the dipolar energy. We haven't tested the orbital moments against measurements."], "caution": "The crystal's structure or ground state is in some doubt; see the notes after the results.", "structure": {"cell": {"a": 11.01, "b": 7.125, "c": 8.183, "beta": 130.76}, "sites": [["Ni", "4g", 0, 0.2668, 0], ["Ni", "4i", 0.2655, 0, 0.512], ["Pt", "2c", 0, 0, 0.5], ["Se", "4i", 0.0197, 0, 0.8311], ["Se", "4i", 0.4652, 0, 0.1699], ["Se", "8j", 0.2193, 0.251, 0.6725]], "relaxed_in": "r²SCAN", "starting_structure": "a calculated one from the Alexandria database"}, "values": {"anisotropy_constant_MJ_per_m3": 0.085, "anisotropy_energy_meV_per_magnetic_atom": 0.065, "easy_axis": "b", "hard_axis": "[1 0 0.97]", "direction_is_clear_of_the_k_point_error": false, "orbital_moments_μB": {"spins along b": {"Ni1": 0.025}, "spins along [−0.10 0 1]": {"Ni1": 0.022}}}, "ground_state": {"method": "r²SCAN", "program": "dft", "energy_above_hull_meV_per_atom": 82, "magnetic_order": "antiferromagnetic", "kind_of_order_is_decided_in_this_method": false}, "notes_on_the_results": {"notes": ["In the calculated order, spins are opposed in all of the Ni1–Ni1 pairs at 3.32 Å and in all at 3.80 Å. An element's sites are numbered as they come in the structure. The real crystal's pattern can be another.", "Spin–orbit coupling is added to the collinear state by second variation. In r²SCAN the spin moments within atomic spheres are Ni1 ±0.36 μB.", "The easiest direction comes out as b. Spins along [−0.10 0 1] cost 0.065 meV per magnetic atom more, and along [1 0 0.97], the hardest, 0.168. The barrier between the first two is K = 0.085 MJ/m³, to within about 0.058 from the k-points and how they are summed. K is too near its error, so which direction is easier isn't settled.", "In meV per magnetic atom, the energy along [−0.10 0 1] less that along b is made of +0.0212 from spin–orbit coupling in second variation with smearing, +0.0439 from removing the smearing and −0.0003 from the dipolar fields between the atoms (without a sample's shape). Half the change in each element's spin–orbit energy is Ni −0.0040, Pt −0.0092, Se +0.0321. That splits what two elements cause together equally between them, and would add up to the first part if second order were exact. The shares leave out what removing the smearing adds, so they are at best a rough guide to which element causes the anisotropy.", "Orbital moments are means over a site's atoms, projected on orthogonalised (Löwdin) atomic orbitals, in second variation, and positive where parallel to the atom's spin.", "The dipolar part is summed over the spin density of the run without spin–orbit coupling. It leaves out each atom's field on itself, taking an atom to be all the points that lie nearest to it.", "In its projected form, r²SCAN sees the spin density only along the direction that is being tested, so a tilt of the spins away from that direction has no exchange field.", "The finest k-mesh has 4,860 points. The directions' energies are summed on it by tetrahedra, which have no smearing but converge more slowly with the k-mesh. The density, the spin and orbital moments and the elements' shares have a Gaussian smearing of 0.1 eV. The PAW data and the cutoff, of 627 eV, are the defaults of the DFT code.", "The remaining notes are on the crystal's structure and ground state.", "The magnetic order is undecided, since the lowest states are too close to rank with confidence. DFT often gives a metal weak moments that the real one lacks, so this one's may not be real."]}, "run_times": {"this_property": ["r²SCAN single point (13 atoms, 180 k-points, spin-polarised): 2.6 min on 8 vCPUs (Intel Xeon).", "NumPy and SciPy, dipolar sum over the spin density: 8 s on 8 vCPUs (Intel Xeon).", "r²SCAN single point with force-theorem magnetic anisotropy, continued from the converged state, 2 runs (13 atoms, 180 k-points, spin-polarised): 13 min (1,440-point k-mesh for the non-self-consistent bands) and 27 min (4,860-point k-mesh for the non-self-consistent bands) on 8 vCPUs (Intel Xeon).", "Together these used 5.7 vCPU-hours."]}}